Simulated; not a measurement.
{"formula": "CoTi3V2(PO4)6", "space_group": "P1", "property": "relaxed structure and formation energy", "method": {"name": "r²SCAN+U (U = 2.3 eV on Co, 1.4 eV on Ti and 1 eV on V)", "program": "dft", "known_error": "On oxides and halides with a U in our tests, it missed measured formation enthalpies by 0.03 eV per atom and volumes by 1% on average. Its competing phases and elements may have used any of our builds. Put on one zero, their energies agreed within 0.13 meV per atom in nine of ten, but about one magnetic run in fifty ended in another state."}, "notes": ["A learned potential took the relaxation's first steps, and DFT finished it. No distortion of lower symmetry was looked for, except any that an order of spins or orbitals brings, so the crystal may be unstable against one.", "The hull is built from a list of measured and predicted phases of these elements, in the same method. Most of those were relaxed by a learned potential and then loosely by DFT, which in a few left the potential's cell as it was.", "The energies of the metals with a U, and of O₂, F₂ and Cl₂, each have a shift that is fitted to measured formation enthalpies.", "A label such as Ti1 counts that element's sites, in the structure's order.", "The formation energy is relative to Co's fitted energy, Ti's fitted energy, V's fitted energy, black P (measured enthalpies usually start from red P or else from white P, which lies higher) and O₂'s fitted energy.", "In our tests on oxides, the gap in r²SCAN with a U missed measured ones by 0.5 eV on average, and was about as often too wide as too narrow.", "r²SCAN+U can choose the wrong magnetic order, or give one to a crystal that really has none.", "With a U, an order of the d orbitals can distort a crystal far more than it really does."], "caution": "Some of these results are doubtful; see the notes after them.", "structure": {"cell": {"a": 8.476, "b": 8.483, "c": 8.483, "alpha": 60.76, "beta": 60.73, "gamma": 60.8}, "sites": [["Co", "1a", 0, 0, 0], ["Ti", "1a", 0.2113, 0.2146, 0.2153], ["Ti", "1a", 0.5024, 0.505, 0.5065], ["Ti", "1a", 0.7144, 0.718, 0.7179], ["V", "1a", 0.3586, 0.3612, 0.3624], ["V", "1a", 0.8568, 0.8608, 0.8609], ["P", "1a", 0.104, 0.4027, 0.8154], ["P", "1a", 0.3149, 0.9046, 0.6076], ["P", "1a", 0.3989, 0.8136, 0.109], ["P", "1a", 0.6047, 0.3181, 0.9053], ["P", "1a", 0.8108, 0.1081, 0.4026], ["P", "1a", 0.9022, 0.6072, 0.3187], ["O", "1a", 0.0444, 0.2509, 0.8428], ["O", "1a", 0.0996, 0.447, 0.3031], ["O", "1a", 0.1233, 0.9039, 0.7635], ["O", "1a", 0.1689, 0.3562, 0.9796], ["O", "1a", 0.2471, 0.839, 0.0504], ["O", "1a", 0.2663, 0.433, 0.6186], ["O", "1a", 0.2992, 0.1021, 0.4477], ["O", "1a", 0.3514, 0.9787, 0.1731], ["O", "1a", 0.3776, 0.7508, 0.5237], ["O", "1a", 0.4303, 0.617, 0.2708], ["O", "1a", 0.4448, 0.3014, 0.1031], ["O", "1a", 0.476, 0.8618, 0.673], ["O", "1a", 0.5202, 0.3807, 0.7519], ["O", "1a", 0.5963, 0.8061, 0.9472], ["O", "1a", 0.6138, 0.2696, 0.4346], ["O", "1a", 0.6691, 0.4801, 0.8621], ["O", "1a", 0.748, 0.5235, 0.3814], ["O", "1a", 0.7615, 0.1276, 0.9033], ["O", "1a", 0.8023, 0.9467, 0.6005], ["O", "1a", 0.8379, 0.0502, 0.25], ["O", "1a", 0.8589, 0.6727, 0.4799], ["O", "1a", 0.902, 0.763, 0.1272], ["O", "1a", 0.9431, 0.6005, 0.8065], ["O", "1a", 0.9752, 0.1728, 0.3565]], "relaxed_in": "r²SCAN+U (U = 2.3 eV on Co, 1.4 eV on Ti and 1 eV on V)", "before_relaxation": {"source": "a calculated one from the Materials Project", "space_group": "R3", "cell": {"a": 8.687, "c": 20.857}, "sites": [["Co", "3a", 0, 0, 0], ["Ti", "3a", 0, 0, 0.2118], ["Ti", "3a", 0, 0, 0.5025], ["Ti", "3a", 0, 0, 0.7146], ["V", "3a", 0, 0, 0.3584], ["V", "3a", 0, 0, 0.8583], ["P", "9b", 0.0001, 0.293, 0.1056], ["P", "9b", 0.0409, 0.6679, 0.2742], ["O", "9b", 0.0042, 0.8128, 0.6681], ["O", "9b", 0.0052, 0.1907, 0.1666], ["O", "9b", 0.0178, 0.1839, 0.7813], ["O", "9b", 0.0219, 0.837, 0.2808], ["O", "9b", 0.1332, 0.4631, 0.7114], ["O", "9b", 0.1561, 0.6848, 0.215], ["O", "9b", 0.1631, 0.6879, 0.5977], ["O", "9b", 0.1653, 0.486, 0.1037]]}}, "values": {"formation_energy_eV_per_atom": -2.646, "energy_above_hull_meV_per_atom": 27, "band_gap_eV": 0.88, "gap_is_direct": false, "least_direct_gap_eV": 0.89, "density_g_per_cm3": 3.31, "volume_Å3_per_atom": 12.19, "magnetic_order": "ferromagnetic", "kind_of_order_is_decided_in_this_method": false, "net_moment_μB_per_formula_unit": 9.0, "dimensions_of_bonding": 3, "is_polar": true, "nearest_neighbours_Å": {"P–O": 1.48, "Ti–O": 1.86, "Co–O": 1.99, "V–O": 2.15}, "neighbours": {"Co": "6 O at 1.99 to 2.13 Å [CoO₆ octahedron, angles 79 to 100°]", "Ti1 and Ti3": "6 O at 1.87 to 2.06 Å [TiO₆ octahedron, uneven bonds, angles 77 to 97°]", "Ti2": "6 O (1 at 1.86, 2 at 1.87 and 3 at 2.01 Å) [TiO₆ octahedron, angles 80 to 97°]", "V1": "6 O at 2.18 to 2.21 Å", "V2": "6 O (3 at 2.15 and 3 at 2.17 Å) [VO₆ octahedron, angles 73 to 105°]", "P1, P2, P3, P4, P5 and P6": "4 O at 1.48 to 1.56 Å", "O1, O5 and O20": "1 P at 1.48 Å and 1 Co at 1.99 to 2.01 Å (P–O–Co 149 to 150°)", "O2, O6, O7, O10, O11, O14, O15, O19 and O23": "1 P at 1.55 to 1.56 Å, 1 Ti at 2.01 to 2.06 Å and 1 V at 2.17 to 2.21 Å", "O3, O18 and O22": "1 P at 1.51 Å, 1 Co at 2.12 to 2.13 Å and 1 V at 2.15 Å", "O4, O8, O9, O12, O13, O16, O17, O21 and O24": "1 P at 1.53 to 1.55 Å and 1 Ti at 1.86 to 1.90 Å (P–O–Ti 155 to 156°)"}, "shortest_distances_of_other_pairs_Å": {"Co–V": 2.9, "Ti–V": 2.95}, "lowest_mixture_of_other_formulas": [{"formula": "Ti4V(PO4)6", "space_group": "R-3", "share_of_atoms": 0.486, "formation_energy_eV_per_atom": -2.803, "structure_is_by_analogy": true}, {"formula": "VPO4", "space_group": "Cmcm", "share_of_atoms": 0.25, "formation_energy_eV_per_atom": -2.574, "structure_is_from": "the Materials Project"}, {"formula": "CoTi4(PO4)6", "space_group": "R-3", "share_of_atoms": 0.243, "formation_energy_eV_per_atom": -2.745, "structure_is_from": "the Materials Project"}, {"formula": "Co", "share_of_atoms": 0.021}], "energy_above_that_mixture_meV_per_atom": 27}, "notes_on_the_results": {"notes": ["The crystal's structure is within 0.1 Å of space group R3.", "The crystal's relaxation began in space group R3 with 36 atoms in the primitive cell, and didn't keep that symmetry.", "Through its 6 O, Co shares a face with 1 V, and corners with 6 P. Through its 6 O, each Ti shares a face with 1 V, and corners with 6 P. Through its 6 O, V1 shares faces with 2 Ti, and corners with 6 P. Through its 6 O, V2 shares faces with 1 Co and 1 Ti, and corners with 6 P. Through its 4 O, each P shares corners with 1 Co, 3 Ti and 2 V.", "No other structure of this formula was found to lie lower.", "The lowest calculated mixture of competing phases rests on the fitted energy of Co, with which that metal's compounds are usually off by 0.1 eV for each of its atoms, and seldom by over 0.3. Alloys and other metal-rich compounds of Co are left out in r²SCAN+U, and one of them might lower the mixture.", "The magnetic order is undecided, since the lowest states are too close to rank with confidence.", "Occupations of the d shells' natural orbitals, out of 1 for each spin, with U = 2.3 eV on Co and 1.4 eV on Ti and 1 eV on V: Co, majority 1.00 × 3, 0.99 × 2 and minority 0.99 × 2, 0.10 × 2, 0.04; Ti1, majority 0.27 × 2, 0.18 × 2, 0.16 and minority 0.27, 0.26, 0.17 × 2, 0.15; Ti2, majority 0.27 × 2, 0.18 × 2, 0.16 and minority 0.27 × 2, 0.17 × 2, 0.14; Ti3, majority 0.27 × 2, 0.20, 0.18 × 2 and minority 0.26 × 2, 0.16 × 2, 0.13. Other sites are left out.", "The electrons with a U may settle in several states, and this is the lowest that a search found in this cell. The orbitals with a U have less symmetry than the starting structure, and the atoms were free to follow.", "The band gap is indirect, from the zone-boundary point k = (0, 0.5, 0.5) to Γ. Both edges of the gap belong to the majority spin. The least direct gap within one spin lies at Γ. Here k is in the reciprocal axes of the conventional cell."]}, "run_times": {"relaxation_and_ground_state": ["The learned potential PET-OMat, first guess at the structure, which DFT may not use (36 atoms): 12 s on 4 vCPUs (AMD EPYC).", "r²SCAN+U single point (36 atoms, 3×3×3 k-mesh, spin-polarised): 83 s on 16 vCPUs (AMD EPYC).", "r²SCAN+U search for the lowest filling of the orbitals, 3 runs (36 atoms, spin-polarised, light settings): from 80 s (8 k-points) to 13 min (9 k-points) on 4 vCPUs, summing to 24 min.", "r²SCAN+U single point, 49 runs: from 21 s (36 atoms, 3×3×3 k-mesh, spin-polarised, light settings) to 3.6 min (36 atoms, 192 k-points, spin-polarised) on 16 vCPUs (AMD EPYC), summing to 54 min.", "r²SCAN+U relaxation, 6 runs (36 atoms, spin-polarised): from 1.8 min (50 k-points, 6 steps) to 2.4 min (120 k-points, 2 steps) on 16 vCPUs (AMD EPYC), summing to 13 min.", "r²SCAN+U single point with band energies, 2 runs (36 atoms, 120 k-points, spin-polarised): 2.5 min (bands at 51 k-points) and 5.3 min (bands at 230 k-points) on 16 vCPUs (AMD EPYC).", "Together these used 22 vCPU-hours."]}}